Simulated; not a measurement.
{"formula": "RbLaTiO4", "space_group": "P4/nmm", "property": "band gap", "method": {"name": "HSE06, without phonons or spin–orbit coupling, but for the values that name the coupling", "program": "dft"}, "notes": ["HSE06's band edges were sought on its k-mesh, at points where the ground state's bands lie at or near their edges, and where its own levels pointed to a narrower gap. So a place that symmetry doesn't fix is usually taken from those bands, and is only rough.", "Coordinates of k are in the reciprocal axes of the conventional cell."], "structure": {"origin_choice": 2, "cell": {"a": 3.877, "c": 13.817}, "sites": [["Rb", "2c", 0.25, 0.25, 0.0942], ["La", "2c", 0.25, 0.25, 0.3978], ["Ti", "2c", 0.25, 0.25, 0.748], ["O", "2c", 0.25, 0.25, 0.5673], ["O", "2c", 0.25, 0.25, 0.8739], ["O", "4f", 0.75, 0.25, 0.2801]], "relaxed_in": "r²SCAN", "starting_structure": "a calculated one, made by putting other elements into a structure from the Materials Project or the Crystallography Open Database and relaxing it with the learned potential PET-OMat"}, "values": {"band_gap_eV": 4.06, "gap_type": "indirect", "valence_top_at": "near k = (0.23, 0, 0)", "conduction_bottom_at": "Γ", "least_direct_gap_eV": 4.21, "least_direct_gap_at": "Γ", "band_gap_with_spin_orbit_eV": 4.05}, "ground_state": {"method": "r²SCAN", "program": "dft", "energy_above_hull_meV_per_atom": 0, "band_gap_eV": 2.85, "magnetic_order": "none"}, "notes_on_the_results": {"notes": ["The gap with spin–orbit coupling is HSE06's, less the 0.01 eV that the coupling takes from the gap in r²SCAN on this structure."], "on_the_method": {"known_error": "In our tests on 35 oxides of early transition metals to which it gave over 4 eV, HSE06's gap was always wider than the measured one, mostly an edge of absorption, by 1.0 eV on average."}}, "run_times": {"this_property": ["HSE06 single point with band energies (14 atoms, 50 k-points, bands at 5 k-points): 16 s on 16 vCPUs (AMD EPYC).", "r²SCAN+SOC single point with band energies (14 atoms, 50 k-points, with a search for the band edges over many further k-points): 10 s on 16 vCPUs (AMD EPYC).", "Together these used 6.9 vCPU-minutes.", "Of these, the runs added for a study of the band edges with spin–orbit coupling (methods run: r²SCAN+SOC) used 2.7 vCPU-minutes.", "A calculation may also rest on runs that weren't added for it."]}}